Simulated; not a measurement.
{"formula": "CuRhGeS4", "space_group": "Imma", "property": "orbital make-up of the electronic states", "method": {"name": "r²SCAN, with Löwdin's projections of the states", "program": "our DFT code", "known_error": "In our tests on 61 crystals, our DFT code and VASP agreed within 0.05 eV on a centre and 1 point on a share nine times in ten, but another choice of orbitals often changes a share by 10 to 60% of itself, and typically moves a centre by 0.1 eV, or by 0.3 for an early metal's d and 0.7 for a metal's p."}, "notes": ["Our DFT code projects the states on free atoms' orbitals, made orthogonal by Löwdin's method, and our own script averages over energy, so counts and shares are approximate.", "A shell's centre is the mean energy of the middle 80% of its filled states, over all its element's atoms, and its marks are the means around their 10% and 90% points. Its count includes its share of the bonds, so a formally empty shell has one too.", "Energies are from the valence-band top, and states are counted down to −12 eV, or −17 for Ge 4s, Ge 4p and S 3p. A shell may have gaps between its marks, so its centre is a mean and needn't be a level. Weight in a distant band can pull a mark far out, and the centre too.", "The shares of the highest filled and the lowest empty state are means over any states that are degenerate with them. Those within 0.3 eV can differ, since a flatter band nearby can outweigh that state.", "The rest of the states lies in shells that aren't named, such as most elements' outer s, or in no orbital, as between the atoms. Most metals' empty p shells aren't projected on, so their neighbours' counts and shares take in part of that weight.", "The remaining notes are on the crystal's structure and ground state.", "r²SCAN puts Cu's and Ag's filled d levels too high, so such a compound's gap is typically 0.6 to 1.1 eV too narrow, and can close."], "structure": {"cell": {"a": 6.99, "b": 7.059, "c": 9.795}, "sites": [["Cu", "4e", 0, 0.25, 0.6199], ["Rh", "4a", 0, 0, 0], ["Ge", "4c", 0.25, 0.25, 0.25], ["S", "8h", 0, 0.0109, 0.2413], ["S", "8i", 0.2271, 0.25, 0.0079]], "relaxed_in": "r²SCAN", "starting_structure": "a calculated one from the Alexandria database"}, "values": {"filled_shells": {"Cu 3d": {"electrons_per_atom": 9.7, "centre_eV": -1.98, "lower_mark_eV": -3.8, "upper_mark_eV": -0.7}, "Rh 4d": {"electrons_per_atom": 7.8, "centre_eV": -2.9, "lower_mark_eV": -5.5, "upper_mark_eV": -1.0}, "Ge 4s": {"electrons_per_atom": 1.3, "centre_eV": -9.28, "lower_mark_eV": -15.2, "upper_mark_eV": -3.1}, "Ge 4p": {"electrons_per_atom": 2.1, "centre_eV": null, "lower_mark_eV": null, "upper_mark_eV": -1.9}, "S 3p": {"electrons_per_atom": 4.5, "centre_eV": -3.76, "lower_mark_eV": -6.6, "upper_mark_eV": -0.9}}, "shares_within_0.3_eV_of_the_valence_band_top_percent": {"S 3p": 54, "Cu 3d": 30, "Rh 4d": 11, "Ge 4p": 1, "the rest": 3}, "shares_within_0.3_eV_of_the_conduction_band_bottom_percent": {"S 3p": 43, "Ge 4s": 23, "Rh 4d": 14, "Cu 3d": 7, "Ge 4p": 1, "the rest": 12}, "shares_of_the_highest_filled_state_percent": {"S 3p": 54, "Cu 3d": 29, "Rh 4d": 13, "Ge 4p": 1, "the rest": 3}, "shares_of_the_lowest_empty_state_percent": {"S 3p": 41, "Ge 4s": 23, "Rh 4d": 17, "Cu 3d": 7, "the rest": 13}}, "ground_state": {"method": "r²SCAN", "program": "our DFT code", "energy_above_hull_meV_per_atom": 0, "magnetic_order": "none"}, "notes_on_the_results": {"notes": ["Part of Ge 4p lies far down, among the s bands, which pull its lower mark down to −14.0 eV, and can pull its centre too, which comes out at −6.99 eV, so neither is given as a value."]}, "run_times": {"this_property": ["Our DFT code, r²SCAN single point with density of states (14 atoms, 6×6×6 k-mesh, 11×11×11 k-mesh for the density of states): 31 s on 16 vCPUs (AMD EPYC)."]}}